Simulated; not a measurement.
{"material": "amorphous Ga₀.₉Sn₀.₁O₁.₅₅ on 4H-SiC", "family": "amorphous insulators on GaN and silicon carbide", "design": {"channel": "4H-SiC", "host": "Ga", "guest": "Sn", "share": 0.1, "nitrogen": 0}, "what": "one periodic stack of amorphous Ga₀.₉Sn₀.₁O₁.₅₅ and 4H-SiC(0001), with two interfaces", "formula": "Ga40Sn4C120H24O80Si120", "method": "Quenched from the melt with the learned potential PET-MAD, and partly relaxed in r²SCAN with the channel's inner planes held. The barriers use this stack's line-up, HSE06 edges for the channel, and dielectric-dependent PBE0 edges for the vibrating glass. The channel is two mirrored halves, whose backs are capped with hydrogen and face each other across a gap.", "check_against_measurements": {"summary": "Barriers for holes were compared with 18 photoemission values from three groups, mostly of simple oxides on GaN. A change of insulator within one group's values was 0.63 eV off, against 1.03 eV for predicting no change, but among the metal oxides alone it was hardly better than predicting no change. Barriers for electrons failed the same check (1.6 eV off, no better than no change), and oxynitrides, the interface's own dipole and the other properties are unchecked.", "properties": {"barrier for holes": {"bar": "missed, with an error in a change of 0.63 eV, where 0.5 was allowed and predicting no change gives 1.03", "least_change_taken_as_resolved": "0.65 eV"}}, "failed": {"barrier for electrons": "an error in a change of 1.63 eV, against a bar of 0.50 and 1.60 for predicting no change"}}, "known_limit": "Against 12 measured cases on GaN and SiC, ten of this method's conduction edges were within about 0.8 eV, as often high as low. MgO's was about 3 eV too low, and that of an oxide of Al and Ti 1.5 eV too high. So a change in the barrier for electrons between insulators was no better than predicting none.", "caveats": ["By our own rule, a cell is partly crystallised if its cations' strongest Bragg peak is over half a perfect crystal's. Glassy ones have 0.15 to 0.4 of it, and some lie between.", "The hybrid's gaps of these glasses can miss those of real films by about 2 eV either way. Silica's is 9.9 eV against a measured 8.9 (Afanas'ev and Stesmans, 2000), and MgO's barriers on GaN are 2.3 eV for holes and 0.1 for electrons, against a measured 1.2 and 2.8 (Supardan and colleagues, 2019)."], "quench_ps": 14.1, "partly_crystallised": false, "strongest_bragg_peak_of_the_cations": 0.236, "barriers_ev": {"electrons": -1.363, "holes": 2.564}, "r2scan_gap_at_one_k_point_ev": 1.536, "largest_force_left_ev_angstrom": 0.087, "structure_from_learned_potential": {"lattice_angstrom": [[9.228, 5.328, 0.0], [-9.228, 5.328, 0.0], [0.0, 0.0, 45.047]], "sites_fractional": [["Si", 0.9986, 0.4963, 0.6084], ["Si", 0.1709, 0.8323, 0.6084], ["Si", 0.9985, 0.9975, 0.6093], ["Si", 0.1631, 0.3287, 0.608], ["Si", 0.3311, 0.6642, 0.6067], ["Si", 0.3322, 0.1647, 0.6085], ["Si", 0.496, 0.4928, 0.6073], ["Si", 0.6615, 0.8272, 0.6093], ["Si", 0.499, 0.0004, 0.6087], ["Si", 0.6661, 0.3314, 0.6095], ["Si", 0.8326, 0.6644, 0.6096], ["Si", 0.8303, 0.1625, 0.609], ["C", 0.1644, 0.6635, 0.5938], ["C", 0.3334, 0.9996, 0.5944], ["C", 0.165, 0.1639, 0.5942], ["C", 0.3306, 0.4958, 0.5939], ["C", 0.4987, 0.833, 0.5944], ["C", 0.5003, 0.3303, 0.5943], ["C", 0.664, 0.6623, 0.5949], ["C", 0.8296, 0.9955, 0.5954], ["C", 0.6666, 0.1657, 0.5951], ["C", 0.832, 0.4975, 0.595], ["C", 0.001, 0.8316, 0.5956], ["C", 0.9969, 0.3288, 0.5947], ["Si", 0.166, 0.6662, 0.5523], ["Si", 0.3332, 0.9999, 0.5526], ["Si", 0.1663, 0.166, 0.5526], ["Si", 0.3327, 0.499, 0.5522], ["Si", 0.5001, 0.8337, 0.5526], ["Si", 0.5003, 0.3329, 0.5525], ["Si", 0.6663, 0.666, 0.5528], ["Si", 0.8324, 0.9991, 0.5531], ["Si", 0.6668, 0.1666, 0.5528], ["Si", 0.8329, 0.4996, 0.553], ["Si", 0.0002, 0.833, 0.5532], ["Si", 0.9993, 0.3323, 0.5527], ["C", 0.1667, 0.5, 0.5386], ["C", 0.3333, 0.8333, 0.5386], ["C", 0.1667, 1.0, 0.5386], ["C", 0.3333, 0.3333, 0.5386], ["C", 0.5, 0.6667, 0.5386], ["C", 0.5, 0.1667, 0.5386], ["C", 0.6667, 0.5, 0.5386], ["C", 0.8333, 0.8333, 0.5386], ["C", 0.6667, 1.0, 0.5386], ["C", 0.8333, 0.3333, 0.5386], ["C", 0.0, 0.6667, 0.5386], ["C", 0.0, 0.1667, 0.5386], ["Si", 0.1667, 0.5, 0.4966], ["Si", 0.3333, 0.8333, 0.4966], ["Si", 0.1667, 1.0, 0.4966], ["Si", 0.3333, 0.3333, 0.4966], ["Si", 0.5, 0.6667, 0.4966], ["Si", 0.5, 0.1667, 0.4966], ["Si", 0.6667, 0.5, 0.4966], ["Si", 0.8333, 0.8333, 0.4966], ["Si", 0.6667, 1.0, 0.4966], ["Si", 0.8333, 0.3333, 0.4966], ["Si", 0.0, 0.6667, 0.4966], ["Si", 0.0, 0.1667, 0.4966], ["C", 0.1667, 0.6667, 0.4826], ["C", 0.3333, 0.0, 0.4826], ["C", 0.1667, 0.1667, 0.4826], ["C", 0.3333, 0.5, 0.4826], ["C", 0.5, 0.8333, 0.4826], ["C", 0.5, 0.3333, 0.4826], ["C", 0.6667, 0.6667, 0.4826], ["C", 0.8333, 0.0, 0.4826], ["C", 0.6667, 0.1667, 0.4826], ["C", 0.8333, 0.5, 0.4826], ["C", 0.0, 0.8333, 0.4826], ["C", 0.0, 0.3333, 0.4826], ["Si", 0.1667, 0.6667, 0.4406], ["Si", 0.3333, 0.0, 0.4406], ["Si", 0.1667, 0.1667, 0.4406], ["Si", 0.3333, 0.5, 0.4406], ["Si", 0.5, 0.8333, 0.4406], ["Si", 0.5, 0.3333, 0.4406], ["Si", 0.6667, 0.6667, 0.4406], ["Si", 0.8333, 0.0, 0.4406], ["Si", 0.6667, 0.1667, 0.4406], ["Si", 0.8333, 0.5, 0.4406], ["Si", 0.0, 0.8333, 0.4406], ["Si", 0.0, 0.3333, 0.4406], ["C", 1.0, 0.5, 0.4268], ["C", 0.1667, 0.8333, 0.4268], ["C", 0.0, 0.0, 0.4268], ["C", 0.1667, 0.3333, 0.4268], ["C", 0.3333, 0.6667, 0.4268], ["C", 0.3333, 0.1667, 0.4268], ["C", 0.5, 0.5, 0.4268], ["C", 0.6667, 0.8333, 0.4268], ["C", 0.5, 1.0, 0.4268], ["C", 0.6667, 0.3333, 0.4268], ["C", 0.8333, 0.6667, 0.4268], ["C", 0.8333, 0.1667, 0.4268], ["Si", 1.0, 0.5, 0.3848], ["Si", 0.1667, 0.8333, 0.3848], ["Si", 0.0, 0.0, 0.3848], ["Si", 0.1667, 0.3333, 0.3848], ["Si", 0.3333, 0.6667, 0.3848], ["Si", 0.3333, 0.1667, 0.3848], ["Si", 0.5, 0.5, 0.3848], ["Si", 0.6667, 0.8333, 0.3848], ["Si", 0.5, 1.0, 0.3848], ["Si", 0.6667, 0.3333, 0.3848], ["Si", 0.8333, 0.6667, 0.3848], ["Si", 0.8333, 0.1667, 0.3848], ["C", 0.1667, 0.6667, 0.3708], ["C", 0.3333, 0.0, 0.3708], ["C", 0.1667, 0.1667, 0.3708], ["C", 0.3333, 0.5, 0.3708], ["C", 0.5, 0.8333, 0.3708], ["C", 0.5, 0.3333, 0.3708], ["C", 0.6667, 0.6667, 0.3708], ["C", 0.8333, 0.0, 0.3708], ["C", 0.6667, 0.1667, 0.3708], ["C", 0.8333, 0.5, 0.3708], ["C", 0.0, 0.8333, 0.3708], ["C", 0.0, 0.3333, 0.3708], ["H", 0.1667, 0.6667, 0.347], ["H", 0.3333, 0.0, 0.347], ["H", 0.1667, 0.1667, 0.347], ["H", 0.3333, 0.5, 0.347], ["H", 0.5, 0.8333, 0.347], ["H", 0.5, 0.3333, 0.347], ["H", 0.6667, 0.6667, 0.347], ["H", 0.8333, 0.0, 0.347], ["H", 0.6667, 0.1667, 0.347], ["H", 0.8333, 0.5, 0.347], ["H", 0.0, 0.8333, 0.347], ["H", 0.0, 0.3333, 0.347], ["Si", 0.9979, 0.5032, 0.9987], ["Si", 0.1658, 0.837, 0.0006], ["Si", 0.0009, 0.0045, 0.0008], ["Si", 0.1659, 0.3378, 0.9991], ["Si", 0.3306, 0.6705, 1.0], ["Si", 0.3392, 0.1731, 0.9987], ["Si", 0.5002, 0.5066, 0.9994], ["Si", 0.6673, 0.8378, 0.0003], ["Si", 0.4997, 0.0016, 0.0001], ["Si", 0.6684, 0.3404, 0.998], ["Si", 0.8306, 0.6718, 0.9995], ["Si", 0.8338, 0.1688, 0.0002], ["C", 0.1638, 0.6687, 0.014], ["C", 0.3347, 0.0041, 0.0138], ["C", 0.1696, 0.1716, 0.0128], ["C", 0.331, 0.5032, 0.0135], ["C", 0.4994, 0.8356, 0.0139], ["C", 0.5024, 0.3386, 0.0131], ["C", 0.6656, 0.6714, 0.0145], ["C", 0.8347, 0.0038, 0.0145], ["C", 0.6667, 0.1704, 0.0128], ["C", 0.8332, 0.5043, 0.013], ["C", 0.9999, 0.8376, 0.0141], ["C", 0.9992, 0.3364, 0.0136], ["Si", 0.1658, 0.6666, 0.0557], ["Si", 0.3338, 0.0009, 0.0557], ["Si", 0.1675, 0.1678, 0.0554], ["Si", 0.3327, 0.5004, 0.0555], ["Si", 0.4997, 0.8334, 0.0558], ["Si", 0.5007, 0.3342, 0.0552], ["Si", 0.6664, 0.6673, 0.0558], ["Si", 0.8336, 0.0005, 0.0561], ["Si", 0.6667, 0.1675, 0.0554], ["Si", 0.8332, 0.5006, 0.0552], ["Si", 0.9998, 0.8339, 0.0559], ["Si", 0.9999, 0.334, 0.0556], ["C", 0.1667, 0.5, 0.0697], ["C", 0.3333, 0.8333, 0.0697], ["C", 0.1667, 1.0, 0.0697], ["C", 0.3333, 0.3333, 0.0697], ["C", 0.5, 0.6667, 0.0697], ["C", 0.5, 0.1667, 0.0697], ["C", 0.6667, 0.5, 0.0697], ["C", 0.8333, 0.8333, 0.0697], ["C", 0.6667, 1.0, 0.0697], ["C", 0.8333, 0.3333, 0.0697], ["C", 0.0, 0.6667, 0.0697], ["C", 0.0, 0.1667, 0.0697], ["Si", 0.1667, 0.5, 0.1118], ["Si", 0.3333, 0.8333, 0.1118], ["Si", 0.1667, 1.0, 0.1118], ["Si", 0.3333, 0.3333, 0.1118], ["Si", 0.5, 0.6667, 0.1118], ["Si", 0.5, 0.1667, 0.1118], ["Si", 0.6667, 0.5, 0.1118], ["Si", 0.8333, 0.8333, 0.1118], ["Si", 0.6667, 1.0, 0.1118], ["Si", 0.8333, 0.3333, 0.1118], ["Si", 0.0, 0.6667, 0.1118], ["Si", 0.0, 0.1667, 0.1118], ["C", 0.1667, 0.6667, 0.1258], ["C", 0.3333, 0.0, 0.1258], ["C", 0.1667, 0.1667, 0.1258], ["C", 0.3333, 0.5, 0.1258], ["C", 0.5, 0.8333, 0.1258], ["C", 0.5, 0.3333, 0.1258], ["C", 0.6667, 0.6667, 0.1258], ["C", 0.8333, 0.0, 0.1258], ["C", 0.6667, 0.1667, 0.1258], ["C", 0.8333, 0.5, 0.1258], ["C", 0.0, 0.8333, 0.1258], ["C", 0.0, 0.3333, 0.1258], ["Si", 0.1667, 0.6667, 0.1677], ["Si", 0.3333, 0.0, 0.1677], ["Si", 0.1667, 0.1667, 0.1677], ["Si", 0.3333, 0.5, 0.1677], ["Si", 0.5, 0.8333, 0.1677], ["Si", 0.5, 0.3333, 0.1677], ["Si", 0.6667, 0.6667, 0.1677], ["Si", 0.8333, 0.0, 0.1677], ["Si", 0.6667, 0.1667, 0.1677], ["Si", 0.8333, 0.5, 0.1677], ["Si", 0.0, 0.8333, 0.1677], ["Si", 0.0, 0.3333, 0.1677], ["C", 1.0, 0.5, 0.1815], ["C", 0.1667, 0.8333, 0.1815], ["C", 0.0, 0.0, 0.1815], ["C", 0.1667, 0.3333, 0.1815], ["C", 0.3333, 0.6667, 0.1815], ["C", 0.3333, 0.1667, 0.1815], ["C", 0.5, 0.5, 0.1815], ["C", 0.6667, 0.8333, 0.1815], ["C", 0.5, 1.0, 0.1815], ["C", 0.6667, 0.3333, 0.1815], ["C", 0.8333, 0.6667, 0.1815], ["C", 0.8333, 0.1667, 0.1815], ["Si", 1.0, 0.5, 0.2236], ["Si", 0.1667, 0.8333, 0.2236], ["Si", 0.0, 0.0, 0.2236], ["Si", 0.1667, 0.3333, 0.2236], ["Si", 0.3333, 0.6667, 0.2236], ["Si", 0.3333, 0.1667, 0.2236], ["Si", 0.5, 0.5, 0.2236], ["Si", 0.6667, 0.8333, 0.2236], ["Si", 0.5, 1.0, 0.2236], ["Si", 0.6667, 0.3333, 0.2236], ["Si", 0.8333, 0.6667, 0.2236], ["Si", 0.8333, 0.1667, 0.2236], ["C", 0.1667, 0.6667, 0.2376], ["C", 0.3333, 0.0, 0.2376], ["C", 0.1667, 0.1667, 0.2376], ["C", 0.3333, 0.5, 0.2376], ["C", 0.5, 0.8333, 0.2376], ["C", 0.5, 0.3333, 0.2376], ["C", 0.6667, 0.6667, 0.2376], ["C", 0.8333, 0.0, 0.2376], ["C", 0.6667, 0.1667, 0.2376], ["C", 0.8333, 0.5, 0.2376], ["C", 0.0, 0.8333, 0.2376], ["C", 0.0, 0.3333, 0.2376], ["H", 0.1667, 0.6667, 0.2613], ["H", 0.3333, 0.0, 0.2613], ["H", 0.1667, 0.1667, 0.2613], ["H", 0.3333, 0.5, 0.2613], ["H", 0.5, 0.8333, 0.2613], ["H", 0.5, 0.3333, 0.2613], ["H", 0.6667, 0.6667, 0.2613], ["H", 0.8333, 0.0, 0.2613], ["H", 0.6667, 0.1667, 0.2613], ["H", 0.8333, 0.5, 0.2613], ["H", 0.0, 0.8333, 0.2613], ["H", 0.0, 0.3333, 0.2613], ["Ga", 0.7201, 0.1399, 0.6793], ["O", 0.6857, 0.5339, 0.6992], ["O", 0.1621, 0.5343, 0.8635], ["O", 0.4327, 0.3037, 0.7006], ["Ga", 0.1227, 0.9571, 0.7733], ["O", 0.9696, 0.8454, 0.9172], ["O", 0.1395, 0.016, 0.8524], ["O", 0.8326, 0.1609, 0.9633], ["O", 0.5443, 0.7565, 0.7381], ["O", 0.0701, 0.2582, 0.8228], ["Sn", 0.0008, 0.1809, 0.934], ["Ga", 0.6137, 0.3567, 0.681], ["O", 0.6181, 0.4559, 0.8376], ["O", 0.8144, 0.0064, 0.9152], ["Ga", 0.6596, 0.0188, 0.9367], ["O", 0.336, 0.4971, 0.8129], ["Ga", 0.1597, 0.786, 0.7213], ["O", 0.8365, 0.162, 0.6463], ["Ga", 0.7062, 0.3214, 0.7455], ["O", 0.4997, 0.9929, 0.9632], ["O", 0.1959, 0.8288, 0.6446], ["O", 0.7817, 0.9853, 0.7503], ["O", 0.9992, 0.3555, 0.9167], ["Ga", 0.0025, 0.1446, 0.6683], ["O", 0.4284, 0.8135, 0.8043], ["Ga", 0.1437, 0.9721, 0.938], ["O", 0.6673, 0.3217, 0.6459], ["O", 0.1491, 0.1359, 0.916], ["O", 0.7604, 0.2941, 0.7844], ["O", 0.674, 0.3462, 0.9614], ["Ga", 0.3802, 0.9136, 0.675], ["O", 0.2686, 0.7215, 0.6932], ["Ga", 0.5037, 0.3733, 0.8685], ["O", 0.8204, 0.8518, 0.6987], ["Ga", 0.3337, 0.8427, 0.9383], ["Ga", 0.1082, 0.6538, 0.6656], ["O", 0.1549, 0.3409, 0.9623], ["O", 0.3152, 0.055, 0.7551], ["O", 0.4757, 0.6845, 0.8621], ["Ga", 0.4977, 0.9778, 0.8333], ["O", 0.3449, 0.4754, 0.7502], ["O", 0.0435, 0.3001, 0.7618], ["O", 0.2577, 0.206, 0.7954], ["Ga", 0.8231, 0.7469, 0.8222], ["O", 0.0371, 0.7904, 0.7507], ["O", 0.1591, 0.3182, 0.6449], ["Ga", 0.1746, 0.8603, 0.8447], ["O", 0.3358, 0.8598, 0.8584], ["O", 0.25, 0.7155, 0.7479], ["O", 0.6816, 0.2579, 0.7053], ["Ga", 0.3501, 0.6444, 0.7266], ["O", 0.8251, 0.6838, 0.9642], ["Ga", 0.845, 0.7112, 0.6837], ["O", 0.3177, 0.6772, 0.9638], ["O", 0.2004, 0.6917, 0.914], ["Ga", 0.7295, 0.391, 0.8193], ["O", 0.0006, 0.0077, 0.9633], ["Ga", 0.8871, 0.7034, 0.8893], ["Ga", 0.4764, 0.6844, 0.8211], ["Ga", 0.2396, 0.7315, 0.7889], ["O", 0.7099, 0.6514, 0.7523], ["O", 0.5336, 0.409, 0.91], ["O", 0.0045, 0.4937, 0.6445], ["O", 0.6606, 0.7521, 0.8059], ["Ga", 0.9762, 0.5101, 0.8669], ["O", 0.0946, 0.0718, 0.7437], ["Ga", 0.2425, 0.1502, 0.8811], ["O", 0.1662, 0.1965, 0.693], ["O", 0.4763, 0.4808, 0.6448], ["O", 0.8024, 0.781, 0.8616], ["O", 0.674, 0.1948, 0.919], ["Ga", 0.1714, 0.5216, 0.9364], ["O", 0.0088, 0.7021, 0.8587], ["Ga", 0.9616, 0.4068, 0.7779], ["O", 0.9942, 0.0008, 0.6451], ["Ga", 0.2075, 0.4102, 0.8451], ["O", 0.6577, 0.9821, 0.8494], ["O", 0.9961, 0.4975, 0.962], ["O", 0.8669, 0.519, 0.9006], ["Sn", 0.4912, 0.2067, 0.9269], ["O", 0.3444, 0.1728, 0.9623], ["O", 0.9679, 0.9275, 0.8015], ["Ga", 0.3136, 0.3072, 0.6659], ["O", 0.3158, 0.9963, 0.9203], ["Ga", 0.6859, 0.8038, 0.7672], ["O", 0.43, 0.1813, 0.8806], ["O", 0.3061, 0.3329, 0.8648], ["Ga", 0.4934, 0.5481, 0.9256], ["O", 0.3392, 0.175, 0.6444], ["O", 0.6791, 0.8572, 0.964], ["O", 0.5062, 0.0153, 0.6451], ["Ga", 0.8367, 0.384, 0.9322], ["O", 0.6431, 0.8063, 0.6455], ["Ga", 0.2557, 0.1162, 0.7178], ["O", 0.505, 0.1418, 0.8157], ["O", 0.5776, 0.9616, 0.6943], ["Ga", 0.6909, 0.8982, 0.7121], ["Ga", 0.4201, 0.1833, 0.7849], ["O", 0.3289, 0.5412, 0.9125], ["O", 0.8582, 0.3739, 0.8416], ["Ga", 0.8684, 0.6317, 0.7622], ["Ga", 0.4817, 0.6498, 0.6605], ["O", 0.3319, 0.6611, 0.643], ["O", 0.5143, 0.871, 0.9117], ["O", 0.4973, 0.5136, 0.9644], ["O", 0.4219, 0.5656, 0.6971], ["O", 0.8926, 0.4858, 0.7458], ["Ga", 0.2244, 0.363, 0.7828], ["O", 0.112, 0.5439, 0.7981], ["O", 0.886, 0.143, 0.7006], ["O", 0.1918, 0.8673, 0.8034], ["O", 0.841, 0.603, 0.8026], ["O", 0.5509, 0.3444, 0.7582], ["Ga", 0.8096, 0.8198, 0.9413], ["Ga", 0.9641, 0.1321, 0.7382], ["Sn", 0.5254, 0.4954, 0.7298], ["O", 0.6686, 0.7087, 0.9118], ["O", 0.0037, 0.6889, 0.6942], ["O", 0.831, 0.6586, 0.6451], ["Ga", 0.0897, 0.1002, 0.8215], ["Ga", 0.3239, 0.6915, 0.8841], ["O", 0.1714, 0.845, 0.9644], ["Sn", 0.6625, 0.8549, 0.8811], ["O", 0.2738, 0.9654, 0.7008]]}, "structure_after_r2scan": {"lattice_angstrom": [[9.228, 5.328, 0.0], [-9.228, 5.328, 0.0], [0.0, 0.0, 45.047]], "sites_fractional": [["Si", 0.0001, 0.4966, 0.6087], ["Si", 0.1725, 0.8324, 0.6084], ["Si", 0.9996, 0.9969, 0.6092], ["Si", 0.1648, 0.3285, 0.6078], ["Si", 0.3315, 0.663, 0.6068], ["Si", 0.3336, 0.1633, 0.6081], ["Si", 0.4975, 0.4931, 0.6072], ["Si", 0.6628, 0.8275, 0.6092], ["Si", 0.4997, 0.9989, 0.6084], ["Si", 0.6674, 0.3306, 0.6095], ["Si", 0.8336, 0.664, 0.6097], ["Si", 0.8323, 0.1629, 0.609], ["C", 0.1654, 0.6632, 0.594], ["C", 0.3344, 0.9988, 0.5941], ["C", 0.1662, 0.1633, 0.5942], ["C", 0.332, 0.4956, 0.594], ["C", 0.499, 0.8316, 0.5944], ["C", 0.5015, 0.3303, 0.5945], ["C", 0.6654, 0.6623, 0.595], ["C", 0.8309, 0.9956, 0.5955], ["C", 0.6676, 0.1651, 0.5952], ["C", 0.833, 0.4972, 0.5953], ["C", 0.0018, 0.831, 0.5958], ["C", 0.9985, 0.3293, 0.5949], ["Si", 0.1662, 0.6661, 0.5523], ["Si", 0.3332, 0.9997, 0.5524], ["Si", 0.1664, 0.1658, 0.5526], ["Si", 0.3329, 0.499, 0.5522], ["Si", 0.5, 0.8334, 0.5526], ["Si", 0.5007, 0.3331, 0.5525], ["Si", 0.6665, 0.6658, 0.5528], ["Si", 0.8325, 0.9991, 0.5531], ["Si", 0.6671, 0.1665, 0.5528], ["Si", 0.8331, 0.4995, 0.553], ["Si", 0.0005, 0.833, 0.5532], ["Si", 0.9995, 0.3324, 0.5527], ["C", 0.1667, 0.5, 0.5386], ["C", 0.3333, 0.8333, 0.5386], ["C", 0.1667, 1.0, 0.5386], ["C", 0.3333, 0.3333, 0.5386], ["C", 0.5, 0.6667, 0.5386], ["C", 0.5, 0.1667, 0.5386], ["C", 0.6667, 0.5, 0.5386], ["C", 0.8333, 0.8333, 0.5386], ["C", 0.6667, 1.0, 0.5386], ["C", 0.8333, 0.3333, 0.5386], ["C", 0.0, 0.6667, 0.5386], ["C", 0.0, 0.1667, 0.5386], ["Si", 0.1667, 0.5, 0.4966], ["Si", 0.3333, 0.8333, 0.4966], ["Si", 0.1667, 1.0, 0.4966], ["Si", 0.3333, 0.3333, 0.4966], ["Si", 0.5, 0.6667, 0.4966], ["Si", 0.5, 0.1667, 0.4966], ["Si", 0.6667, 0.5, 0.4966], ["Si", 0.8333, 0.8333, 0.4966], ["Si", 0.6667, 1.0, 0.4966], ["Si", 0.8333, 0.3333, 0.4966], ["Si", 0.0, 0.6667, 0.4966], ["Si", 0.0, 0.1667, 0.4966], ["C", 0.1667, 0.6667, 0.4826], ["C", 0.3333, 0.0, 0.4826], ["C", 0.1667, 0.1667, 0.4826], ["C", 0.3333, 0.5, 0.4826], ["C", 0.5, 0.8333, 0.4826], ["C", 0.5, 0.3333, 0.4826], ["C", 0.6667, 0.6667, 0.4826], ["C", 0.8333, 0.0, 0.4826], ["C", 0.6667, 0.1667, 0.4826], ["C", 0.8333, 0.5, 0.4826], ["C", 0.0, 0.8333, 0.4826], ["C", 0.0, 0.3333, 0.4826], ["Si", 0.1667, 0.6667, 0.4406], ["Si", 0.3333, 0.0, 0.4406], ["Si", 0.1667, 0.1667, 0.4406], ["Si", 0.3333, 0.5, 0.4406], ["Si", 0.5, 0.8333, 0.4406], ["Si", 0.5, 0.3333, 0.4406], ["Si", 0.6667, 0.6667, 0.4406], ["Si", 0.8333, 0.0, 0.4406], ["Si", 0.6667, 0.1667, 0.4406], ["Si", 0.8333, 0.5, 0.4406], ["Si", 0.0, 0.8333, 0.4406], ["Si", 0.0, 0.3333, 0.4406], ["C", 1.0, 0.5, 0.4268], ["C", 0.1667, 0.8333, 0.4268], ["C", 0.0, 0.0, 0.4268], ["C", 0.1667, 0.3333, 0.4268], ["C", 0.3333, 0.6667, 0.4268], ["C", 0.3333, 0.1667, 0.4268], ["C", 0.5, 0.5, 0.4268], ["C", 0.6667, 0.8333, 0.4268], ["C", 0.5, 1.0, 0.4268], ["C", 0.6667, 0.3333, 0.4268], ["C", 0.8333, 0.6667, 0.4268], ["C", 0.8333, 0.1667, 0.4268], ["Si", 1.0, 0.5, 0.3848], ["Si", 0.1667, 0.8333, 0.3848], ["Si", 0.0, 0.0, 0.3848], ["Si", 0.1667, 0.3333, 0.3848], ["Si", 0.3333, 0.6667, 0.3848], ["Si", 0.3333, 0.1667, 0.3848], ["Si", 0.5, 0.5, 0.3848], ["Si", 0.6667, 0.8333, 0.3848], ["Si", 0.5, 1.0, 0.3848], ["Si", 0.6667, 0.3333, 0.3848], ["Si", 0.8333, 0.6667, 0.3848], ["Si", 0.8333, 0.1667, 0.3848], ["C", 0.1667, 0.6667, 0.3708], ["C", 0.3333, 0.0, 0.3708], ["C", 0.1667, 0.1667, 0.3708], ["C", 0.3333, 0.5, 0.3708], ["C", 0.5, 0.8333, 0.3708], ["C", 0.5, 0.3333, 0.3708], ["C", 0.6667, 0.6667, 0.3708], ["C", 0.8333, 0.0, 0.3708], ["C", 0.6667, 0.1667, 0.3708], ["C", 0.8333, 0.5, 0.3708], ["C", 0.0, 0.8333, 0.3708], ["C", 0.0, 0.3333, 0.3708], ["H", 0.1667, 0.6667, 0.347], ["H", 0.3333, 0.0, 0.347], ["H", 0.1667, 0.1667, 0.347], ["H", 0.3333, 0.5, 0.347], ["H", 0.5, 0.8333, 0.347], ["H", 0.5, 0.3333, 0.347], ["H", 0.6667, 0.6667, 0.347], ["H", 0.8333, 0.0, 0.347], ["H", 0.6667, 0.1667, 0.347], ["H", 0.8333, 0.5, 0.347], ["H", 0.0, 0.8333, 0.347], ["H", 0.0, 0.3333, 0.347], ["Si", 0.9977, 0.5022, 0.9988], ["Si", 0.1655, 0.8363, 0.0011], ["Si", 0.001, 0.004, 0.0012], ["Si", 0.1666, 0.3377, 0.9995], ["Si", 0.3308, 0.6696, 0.0004], ["Si", 0.3383, 0.1721, 0.999], ["Si", 0.5002, 0.5057, 0.9996], ["Si", 0.6677, 0.8372, 0.0002], ["Si", 0.5, 0.0008, 0.0003], ["Si", 0.6677, 0.3389, 0.9983], ["Si", 0.8309, 0.6706, 0.9997], ["Si", 0.8342, 0.1682, 0.0004], ["C", 0.1637, 0.668, 0.0139], ["C", 0.3349, 0.0034, 0.0138], ["C", 0.1694, 0.1711, 0.0129], ["C", 0.3318, 0.5028, 0.0136], ["C", 0.4999, 0.8351, 0.0138], ["C", 0.502, 0.3378, 0.0131], ["C", 0.6658, 0.6705, 0.0143], ["C", 0.8346, 0.0031, 0.0145], ["C", 0.6669, 0.1697, 0.0127], ["C", 0.833, 0.5032, 0.0129], ["C", 0.9997, 0.8368, 0.0141], ["C", 0.9994, 0.3359, 0.0135], ["Si", 0.1655, 0.6663, 0.0558], ["Si", 0.3339, 0.0008, 0.0558], ["Si", 0.1675, 0.1677, 0.0555], ["Si", 0.3328, 0.5003, 0.0556], ["Si", 0.4999, 0.8332, 0.0558], ["Si", 0.5006, 0.334, 0.0553], ["Si", 0.6663, 0.6673, 0.0558], ["Si", 0.8336, 0.0003, 0.0561], ["Si", 0.6666, 0.1673, 0.0554], ["Si", 0.8331, 0.5003, 0.0553], ["Si", 0.9997, 0.8337, 0.056], ["Si", 0.9999, 0.3339, 0.0556], ["C", 0.1667, 0.5, 0.0697], ["C", 0.3333, 0.8333, 0.0697], ["C", 0.1667, 1.0, 0.0697], ["C", 0.3333, 0.3333, 0.0697], ["C", 0.5, 0.6667, 0.0697], ["C", 0.5, 0.1667, 0.0697], ["C", 0.6667, 0.5, 0.0697], ["C", 0.8333, 0.8333, 0.0697], ["C", 0.6667, 1.0, 0.0697], ["C", 0.8333, 0.3333, 0.0697], ["C", 0.0, 0.6667, 0.0697], ["C", 0.0, 0.1667, 0.0697], ["Si", 0.1667, 0.5, 0.1118], ["Si", 0.3333, 0.8333, 0.1118], ["Si", 0.1667, 1.0, 0.1118], ["Si", 0.3333, 0.3333, 0.1118], ["Si", 0.5, 0.6667, 0.1118], ["Si", 0.5, 0.1667, 0.1118], ["Si", 0.6667, 0.5, 0.1118], ["Si", 0.8333, 0.8333, 0.1118], ["Si", 0.6667, 1.0, 0.1118], ["Si", 0.8333, 0.3333, 0.1118], ["Si", 0.0, 0.6667, 0.1118], ["Si", 0.0, 0.1667, 0.1118], ["C", 0.1667, 0.6667, 0.1258], ["C", 0.3333, 0.0, 0.1258], ["C", 0.1667, 0.1667, 0.1258], ["C", 0.3333, 0.5, 0.1258], ["C", 0.5, 0.8333, 0.1258], ["C", 0.5, 0.3333, 0.1258], ["C", 0.6667, 0.6667, 0.1258], ["C", 0.8333, 0.0, 0.1258], ["C", 0.6667, 0.1667, 0.1258], ["C", 0.8333, 0.5, 0.1258], ["C", 0.0, 0.8333, 0.1258], ["C", 0.0, 0.3333, 0.1258], ["Si", 0.1667, 0.6667, 0.1677], ["Si", 0.3333, 0.0, 0.1677], ["Si", 0.1667, 0.1667, 0.1677], ["Si", 0.3333, 0.5, 0.1677], ["Si", 0.5, 0.8333, 0.1677], ["Si", 0.5, 0.3333, 0.1677], ["Si", 0.6667, 0.6667, 0.1677], ["Si", 0.8333, 0.0, 0.1677], ["Si", 0.6667, 0.1667, 0.1677], ["Si", 0.8333, 0.5, 0.1677], ["Si", 0.0, 0.8333, 0.1677], ["Si", 0.0, 0.3333, 0.1677], ["C", 1.0, 0.5, 0.1815], ["C", 0.1667, 0.8333, 0.1815], ["C", 0.0, 0.0, 0.1815], ["C", 0.1667, 0.3333, 0.1815], ["C", 0.3333, 0.6667, 0.1815], ["C", 0.3333, 0.1667, 0.1815], ["C", 0.5, 0.5, 0.1815], ["C", 0.6667, 0.8333, 0.1815], ["C", 0.5, 1.0, 0.1815], ["C", 0.6667, 0.3333, 0.1815], ["C", 0.8333, 0.6667, 0.1815], ["C", 0.8333, 0.1667, 0.1815], ["Si", 1.0, 0.5, 0.2236], ["Si", 0.1667, 0.8333, 0.2236], ["Si", 0.0, 0.0, 0.2236], ["Si", 0.1667, 0.3333, 0.2236], ["Si", 0.3333, 0.6667, 0.2236], ["Si", 0.3333, 0.1667, 0.2236], ["Si", 0.5, 0.5, 0.2236], ["Si", 0.6667, 0.8333, 0.2236], ["Si", 0.5, 1.0, 0.2236], ["Si", 0.6667, 0.3333, 0.2236], ["Si", 0.8333, 0.6667, 0.2236], ["Si", 0.8333, 0.1667, 0.2236], ["C", 0.1667, 0.6667, 0.2376], ["C", 0.3333, 0.0, 0.2376], ["C", 0.1667, 0.1667, 0.2376], ["C", 0.3333, 0.5, 0.2376], ["C", 0.5, 0.8333, 0.2376], ["C", 0.5, 0.3333, 0.2376], ["C", 0.6667, 0.6667, 0.2376], ["C", 0.8333, 0.0, 0.2376], ["C", 0.6667, 0.1667, 0.2376], ["C", 0.8333, 0.5, 0.2376], ["C", 0.0, 0.8333, 0.2376], ["C", 0.0, 0.3333, 0.2376], ["H", 0.1667, 0.6667, 0.2613], ["H", 0.3333, 0.0, 0.2613], ["H", 0.1667, 0.1667, 0.2613], ["H", 0.3333, 0.5, 0.2613], ["H", 0.5, 0.8333, 0.2613], ["H", 0.5, 0.3333, 0.2613], ["H", 0.6667, 0.6667, 0.2613], ["H", 0.8333, 0.0, 0.2613], ["H", 0.6667, 0.1667, 0.2613], ["H", 0.8333, 0.5, 0.2613], ["H", 0.0, 0.8333, 0.2613], ["H", 0.0, 0.3333, 0.2613], ["Ga", 0.7412, 0.1533, 0.6803], ["O", 0.7026, 0.5396, 0.7004], ["O", 0.1763, 0.5417, 0.8643], ["O", 0.4468, 0.3107, 0.7007], ["Ga", 0.1387, 0.9658, 0.7733], ["O", 0.977, 0.8468, 0.9177], ["O", 0.157, 0.0239, 0.8527], ["O", 0.8343, 0.1599, 0.9632], ["O", 0.5561, 0.7854, 0.7407], ["O", 0.0943, 0.2724, 0.8227], ["Sn", 0.0036, 0.1814, 0.9348], ["Ga", 0.6305, 0.3658, 0.6813], ["O", 0.6337, 0.4363, 0.8376], ["O", 0.8208, 0.0086, 0.9152], ["Ga", 0.6611, 0.0147, 0.9371], ["O", 0.3559, 0.5082, 0.8136], ["Ga", 0.1688, 0.7891, 0.7211], ["O", 0.844, 0.1648, 0.6464], ["Ga", 0.7266, 0.3321, 0.7459], ["O", 0.4993, 0.9913, 0.9629], ["O", 0.2009, 0.8306, 0.6446], ["O", 0.8051, 0.9959, 0.7503], ["O", 0.0055, 0.3558, 0.9166], ["Ga", 0.0138, 0.1484, 0.6677], ["O", 0.4425, 0.8213, 0.8049], ["Ga", 0.1495, 0.98, 0.9388], ["O", 0.6699, 0.3203, 0.6461], ["O", 0.1523, 0.1396, 0.9157], ["O", 0.7757, 0.291, 0.784], ["O", 0.6716, 0.342, 0.9613], ["Ga", 0.3934, 0.9225, 0.6757], ["O", 0.2843, 0.7301, 0.6937], ["Ga", 0.5187, 0.3744, 0.8691], ["O", 0.8275, 0.8541, 0.699], ["Ga", 0.3241, 0.841, 0.9407], ["Ga", 0.1249, 0.6568, 0.6649], ["O", 0.1575, 0.3414, 0.9625], ["O", 0.3321, 0.0624, 0.7561], ["O", 0.4898, 0.6909, 0.8624], ["Ga", 0.5079, 0.9752, 0.8346], ["O", 0.3651, 0.4878, 0.7511], ["O", 0.0624, 0.3155, 0.7624], ["O", 0.2845, 0.2231, 0.7964], ["Ga", 0.8469, 0.7696, 0.8223], ["O", 0.0488, 0.8038, 0.7496], ["O", 0.1646, 0.3182, 0.6449], ["Ga", 0.1855, 0.8642, 0.8452], ["O", 0.3469, 0.865, 0.8591], ["O", 0.2564, 0.718, 0.7487], ["O", 0.704, 0.2725, 0.7059], ["Ga", 0.3688, 0.6583, 0.7281], ["O", 0.8265, 0.6806, 0.9643], ["Ga", 0.8581, 0.7176, 0.6834], ["O", 0.3181, 0.6763, 0.9641], ["O", 0.2071, 0.6929, 0.9145], ["Ga", 0.7131, 0.33, 0.8228], ["O", 0.0019, 0.0081, 0.9634], ["Ga", 0.8978, 0.7053, 0.8898], ["Ga", 0.4947, 0.6943, 0.8215], ["Ga", 0.2531, 0.7394, 0.7896], ["O", 0.7163, 0.6589, 0.7529], ["O", 0.542, 0.4097, 0.9106], ["O", 0.0086, 0.4959, 0.6449], ["O", 0.68, 0.7694, 0.8067], ["Ga", 0.9875, 0.5128, 0.8662], ["O", 0.1188, 0.0914, 0.7449], ["Ga", 0.2557, 0.1554, 0.8823], ["O", 0.1787, 0.1979, 0.6925], ["O", 0.4785, 0.4816, 0.6452], ["O", 0.8168, 0.7888, 0.862], ["O", 0.6795, 0.1936, 0.9191], ["Ga", 0.1779, 0.5213, 0.9367], ["O", 0.0226, 0.7065, 0.8598], ["Ga", 0.9767, 0.4179, 0.7801], ["O", 0.9974, 0.9999, 0.6453], ["Ga", 0.2278, 0.4224, 0.8461], ["O", 0.672, 0.9888, 0.8501], ["O", 0.9962, 0.4961, 0.9618], ["O", 0.8729, 0.5171, 0.8998], ["Sn", 0.4985, 0.2071, 0.9285], ["O", 0.3415, 0.1692, 0.9623], ["O", 0.9919, 0.9494, 0.8016], ["Ga", 0.3216, 0.3053, 0.6646], ["O", 0.3187, 0.9974, 0.9206], ["Ga", 0.6997, 0.8165, 0.7677], ["O", 0.4414, 0.1821, 0.8815], ["O", 0.3223, 0.3377, 0.865], ["Ga", 0.5025, 0.5497, 0.926], ["O", 0.3422, 0.1704, 0.6441], ["O", 0.6808, 0.8562, 0.9637], ["O", 0.5087, 0.0121, 0.6446], ["Ga", 0.8429, 0.3835, 0.932], ["O", 0.6445, 0.8078, 0.6455], ["Ga", 0.2718, 0.1249, 0.7179], ["O", 0.5293, 0.1475, 0.8157], ["O", 0.5953, 0.9769, 0.6946], ["Ga", 0.7043, 0.9083, 0.7129], ["Ga", 0.4386, 0.1949, 0.7847], ["O", 0.3381, 0.5439, 0.9128], ["O", 0.8764, 0.3686, 0.8413], ["Ga", 0.8811, 0.6466, 0.7634], ["Ga", 0.4854, 0.6523, 0.6605], ["O", 0.33, 0.6554, 0.6433], ["O", 0.524, 0.8694, 0.9103], ["O", 0.4966, 0.5106, 0.9644], ["O", 0.4495, 0.5881, 0.699], ["O", 0.9078, 0.4993, 0.7483], ["Ga", 0.2426, 0.3755, 0.7836], ["O", 0.1283, 0.5536, 0.8001], ["O", 0.9062, 0.1563, 0.7009], ["O", 0.2097, 0.878, 0.8039], ["O", 0.8732, 0.6372, 0.8032], ["O", 0.5679, 0.3504, 0.7582], ["Ga", 0.8156, 0.8189, 0.9419], ["Ga", 0.9847, 0.1469, 0.7386], ["Sn", 0.5398, 0.4998, 0.7298], ["O", 0.6779, 0.7086, 0.9118], ["O", 0.017, 0.6936, 0.6936], ["O", 0.8297, 0.657, 0.6454], ["Ga", 0.1175, 0.1168, 0.822], ["Ga", 0.34, 0.699, 0.8861], ["O", 0.1702, 0.8452, 0.9647], ["Sn", 0.6766, 0.8594, 0.8816], ["O", 0.2874, 0.9721, 0.7017]]}, "definitions": "The barrier for holes is the channel's valence edge less the insulator's, and that for electrons is the insulator's conduction edge less the channel's. By our own rule, the glass's valence edge passes over one filled level for every 20 anions, which in oxides usually puts it 0.2 to 0.7 eV under the highest, and with nitrogen can put it further. Its conduction edge passes over up to as many empty levels that are spread over fewer than ten atoms.", "run_times": ["r²SCAN and HSE06 on the channel's crystal (8 atoms): 8 s on 16 vCPUs (Intel Xeon).", "melt, quench and vibrations of the glass with PET-MAD, 6 runs (125 atoms): 1,411 to 2,891 s each on 4 vCPUs (AMD EPYC, Intel Xeon).", "r²SCAN relaxation of the glass in the DFT code, 6 runs (125 atoms): 175 to 700 s each on 16 vCPUs (Intel Xeon).", "levels of the glass in the DFT code, once with HSE06 and twice with dielectric-dependent PBE0, 6 runs (125 atoms): 685 to 1,066 s each on 16 vCPUs (Intel Xeon).", "melt and quench of the insulator on the channel with PET-MAD, 10 runs (292 atoms): 824 to 1,701 s each on 16 vCPUs (AMD EPYC, Intel Xeon).", "r²SCAN relaxation of the stack in the DFT code, 10 runs (388 atoms): 223 to 685 s each on 16 vCPUs (Intel Xeon)."]}